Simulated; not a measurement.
{"formula": "EuCdB5O10", "space_group": "P2_1/c", "property": "Bader charges", "method": {"name": "r²SCAN, with Bader's analysis of the density", "program": "our DFT code", "known_error": "In our tests on over 100 crystals, our DFT code's and VASP's mean charges of an element differed by 0.01 e in the median, and by about 0.3 e at most, in perchlorates, where our DFT code's match a calculation with all the electrons."}, "notes": ["Sites are numbered by element in the order of the structure's list, and are given only where an element's atoms differ by 0.05 e or more.", "A Bader charge is not an oxidation state: in a salt it's usually smaller, and in an alloy it also counts how the atoms share the space.", "Our own script averages the atoms' charges, and gives any maximum of the density on a bond between two like atoms of a non-metal or metalloid to those atoms.", "The remaining notes are on the crystal's structure and ground state.", "r²SCAN puts Eu's filled 4f levels too high, which narrows the gap of a compound of divalent Eu or closes it, and its volume can be 5% too small. It also binds trivalent Eu too weakly, by about 0.6 eV for each Eu atom beyond its usual error, in our test against measurement.", "Beside the open 4f shell of trivalent Ce, Eu or Yb, the gap in r²SCAN usually opens at the 4f levels, and was 4 to 8 times too narrow in our tests on five oxides.", "r²SCAN can choose the wrong magnetic order, or give one to a crystal that really has none."], "caution": "The crystal's structure or ground state is in some doubt; see the notes after the results.", "values": {"mean_charges_e": {"Eu": 2.2, "Cd": 1.41, "B": 2.43, "O": -1.58}, "charges_of_unlike_sites_e": {"O1": -1.62, "O2": -1.59, "O3": -1.51, "O4": -1.56, "O5": -1.57, "O6": -1.59, "O7": -1.62, "O8": -1.62, "O9": -1.49, "O10": -1.59}, "mean_basin_volumes_Å3": {"Eu": 15.0, "Cd": 13.9, "B": 1.3, "O": 12.7}}, "structure": {"cell": {"a": 8.64, "b": 7.885, "c": 12.693, "beta": 131.22}, "sites": [["Eu", "4e", 0.0409, 0.1786, 0.2378], ["Cd", "4e", 0.4735, 0.5938, 0.8718], ["B", "4e", 0.0783, 0.6752, 0.5956], ["B", "4e", 0.1446, 0.6066, 0.9903], ["B", "4e", 0.2788, 0.0286, 0.0572], ["B", "4e", 0.3329, 0.5738, 0.2491], ["B", "4e", 0.4683, 0.1767, 0.9051], ["O", "4e", 0.0199, 0.7337, 0.9737], ["O", "4e", 0.1002, 0.1114, 0.9249], ["O", "4e", 0.1237, 0.5623, 0.8783], ["O", "4e", 0.1863, 0.7062, 0.2187], ["O", "4e", 0.2215, 0.535, 0.6376], ["O", "4e", 0.2898, 0.5335, 0.1182], ["O", "4e", 0.3059, 0.0813, 0.7977], ["O", "4e", 0.3329, 0.62, 0.5118], ["O", "4e", 0.4114, 0.1683, 0.4192], ["O", "4e", 0.4574, 0.1384, 0.1467]], "relaxed_in": "r²SCAN", "starting_structure": "a measured one from the Crystallography Open Database"}, "ground_state": {"method": "r²SCAN", "program": "our DFT code", "energy_above_hull_meV_per_atom": 0, "magnetic_order": "ferromagnetic", "kind_of_order_is_decided_in_this_method": false}, "notes_on_the_results": {"notes": ["The remaining notes are on the crystal's structure and ground state.", "Its Eu has a moment of about 6 μB, which marks it as trivalent, or nearly so. The real trivalent ion has no moment in its ground state, since its orbital moment, which is left out here, cancels its spin. r²SCAN also puts its one empty majority-spin 4f level at or just above the Fermi level, which closes any real gap or makes it far too narrow.", "The magnetic order is undecided, since the lowest states are too close to rank with confidence."]}, "run_times": {"this_property": ["Our DFT code, r²SCAN single point with Bader charges (68 atoms, 64 k-points, spin-polarised): 3.1 min on 16 vCPUs (AMD EPYC)."]}}